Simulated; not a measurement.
{"material": "amorphous As₂₇Ge₁₈Se₅₅", "family": "infrared chalcogenide glasses", "design": {"base": "Se", "second": "Ge", "second_percent": 18, "third": "As", "third_percent": 27, "fourth": null, "fourth_percent": 0}, "nominal_atomic_percent": {"As": 27.0, "Ge": 18.0, "Se": 55.0}, "method": "One cell of this glass, which learned potentials quenched from the melt and DFT then relaxed. One cell's values scatter about the glass's. The melts were cooled under a load, which was chosen to bring six trial glasses near their measured densities. So fast a quench leaves more disorder than a real glass has, and the composition may really crystallise or unmix. VASP then calculated the cells in r²SCAN+rVV10 at one k-point, without spin. A cell counts as relaxed if no force is over 0.15 eV/Å. A learned potential proposes how the ions follow a strain or a field, and directions in which it slides are pinned. That can leave one cell's modulus a fifth too high. The moduli are Voigt's averages, an upper bound. Neighbours are counted within 0.4 Å of the sum of their covalent radii but not across four-membered rings, and their means are over the atoms. The mean bond length averages each kind of bond's median. The formation energy is from the elements' crystals and molecules, whose runs had their own cutoff and k-meshes, with no correction. The electrons' responses are plain r²SCAN's. The spectrum is of independent electrons on a finer mesh, with the empty bands raised by HSE06's shift. Tauc's line is fitted where α is 100,000 to 400,000 per cm. The index is at 1550 nm, from that spectrum alone. The index leaves out the defects' absorption, below the Tauc gap or under 0.25 eV in r²SCAN. A nearly gapless cell's index can be a fifth from the others'.", "check_against_measurements": {"summary": "Against measurements on chalcogenide films and glasses, this method's mean error, and its root-mean-square error in a change, were: density 3% low and 4% (32 cases, and 1 with no value); Young's modulus 14% low and 20% (32 cases); index 7% high and 11% (18 cases); dielectric constant κ 4% high and 24% (8 cases, and 2 with no value); Tauc gap 22% low and 29% (27 cases). Over amorphous materials of all sorts, they were 1% high and 2% for 50 bond lengths, and 1% high and 13% for 53 coordination numbers. Between like materials the Tauc gap did no better than predicting no change. There were too few cases to judge dielectric constant κ. No formation energy or thermal conductivity was compared.", "properties": {"density": {"bar": "met", "least_change_taken_as_resolved": "10%"}, "Young's modulus": {"bar": "missed, with an error in a change of 20%, against a bar of 13% and 44% for predicting no change", "least_change_taken_as_resolved": "22%"}, "refractive index": {"bar": "missed, with an error in a change of 11%, against a bar of 3.5% and 22% for predicting no change", "least_change_taken_as_resolved": "13%"}, "mean bond length": {"bar": "missed, with an error in a change of 2.7% among films, against a bar of 2% and 22% for predicting no change", "least_change_taken_as_resolved": "4%"}, "mean coordination number": {"bar": "missed, with an error in a change of 13% (15% among films), against a bar of 10% and 69% for predicting no change", "least_change_taken_as_resolved": "17%"}}, "failed": {"Tauc gap, between like materials": "an error in a change of 29%, against a bar of 9% and 24% for predicting no change"}}, "atoms_in_the_cell": {"As": 26, "Ge": 18, "Se": 54}, "density_g_per_cm3": 4.294, "youngs_modulus_gpa": 17.728, "mean_coordination": 2.633, "mean_bond_length_angstrom": 2.412, "formation_energy_ev_per_atom": -0.111, "static_dielectric_constant": 9.723, "refractive_index": 2.736, "tauc_gap_ev": 1.503, "bulk_modulus_gpa": 15.885, "shear_modulus_gpa": 6.746, "electronic_dielectric_constant": 7.091, "hse06_gap_between_levels_at_gamma_ev": 1.292, "failures": [], "structure_from_the_learned_potential": {"cubic_cell_side_angstrom": 14.292, "positions_angstrom": {"As": [[6.023, 5.3, 13.566], [9.869, 12.467, 2.915], [6.095, 9.474, 3.488], [6.748, 1.904, 3.677], [8.998, 10.227, 10.027], [7.402, 2.394, 11.221], [6.797, 12.968, 11.287], [9.373, 8.487, 8.268], [4.342, 4.836, 4.082], [7.213, 3.715, 9.119], [0.115, 12.961, 9.566], [13.084, 3.002, 2.951], [1.079, 11.071, 10.873], [3.425, 13.523, 6.07], [6.829, 0.393, 1.675], [3.661, 1.713, 5.966], [8.657, 11.637, 13.75], [4.349, 2.32, 3.687], [1.337, 12.366, 13.013], [11.192, 7.375, 14.225], [1.508, 6.101, 9.599], [4.862, 6.595, 11.792], [1.853, 5.609, 14.144], [5.468, 3.047, 12.625], [13.144, 12.293, 13.312], [6.446, 10.988, 12.723]], "Ge": [[9.85, 2.154, 7.269], [12.995, 10.543, 7.362], [11.437, 5.739, 1.713], [12.746, 8.178, 9.341], [12.242, 0.972, 5.569], [8.599, 7.307, 2.626], [12.581, 4.031, 9.395], [0.732, 11.069, 1.909], [6.819, 7.147, 5.908], [12.959, 2.383, 11.966], [9.843, 12.353, 6.636], [14.199, 7.643, 2.309], [1.594, 2.678, 5.104], [12.344, 0.749, 2.165], [4.203, 4.342, 10.984], [3.754, 13.204, 9.667], [13.095, 0.289, 14.133], [4.006, 12.443, 2.538]], "Se": [[2.914, 7.408, 12.819], [8.507, 13.087, 4.838], [0.533, 1.694, 13.255], [14.176, 5.204, 8.057], [10.442, 4.228, 8.341], [11.195, 14.238, 7.606], [4.837, 3.763, 8.763], [6.943, 9.428, 10.957], [10.688, 7.059, 9.783], [5.148, 13.434, 7.771], [0.36, 12.208, 7.271], [11.213, 1.198, 12.965], [4.733, 14.172, 11.588], [13.447, 8.086, 0.077], [8.201, 11.788, 8.254], [12.606, 4.708, 11.683], [8.088, 5.857, 12.128], [9.921, 8.86, 1.349], [4.599, 14.113, 0.953], [0.118, 7.609, 10.929], [13.159, 1.766, 9.683], [13.963, 2.29, 6.525], [8.864, 7.936, 4.918], [1.902, 10.389, 14.244], [4.932, 8.492, 5.385], [12.49, 6.664, 3.622], [1.701, 13.025, 2.81], [12.131, 10.508, 9.574], [12.824, 13.597, 4.021], [1.991, 6.595, 2.072], [8.11, 13.906, 13.052], [3.281, 10.912, 10.028], [6.898, 2.776, 1.449], [3.663, 4.244, 0.359], [4.324, 10.142, 1.984], [2.351, 4.917, 5.52], [9.251, 5.058, 2.29], [12.785, 11.455, 1.225], [9.027, 3.741, 12.31], [7.87, 11.632, 1.764], [11.3, 10.744, 5.718], [10.0, 0.308, 1.773], [0.485, 9.54, 3.665], [7.573, 1.745, 7.664], [13.615, 8.27, 7.128], [10.357, 2.289, 4.956], [6.318, 4.841, 5.53], [1.813, 4.176, 11.017], [7.317, 7.243, 8.271], [5.162, 12.757, 4.579], [1.1, 2.362, 2.782], [1.854, 0.283, 9.428], [6.317, 7.495, 2.077], [12.816, 4.051, 0.821]]}}, "structure_relaxed_by_dft": {"cubic_cell_side_angstrom": 14.273, "positions_angstrom": {"As": [[6.122, 5.177, 13.411], [9.832, 12.46, 2.96], [6.05, 9.477, 3.533], [6.794, 2.095, 3.541], [9.011, 10.21, 10.071], [7.214, 2.122, 11.147], [6.653, 12.735, 11.339], [9.35, 8.475, 8.302], [4.404, 4.92, 4.071], [7.119, 3.539, 9.093], [0.052, 13.005, 9.668], [13.048, 2.925, 2.885], [1.088, 11.059, 10.892], [3.416, 13.581, 6.019], [6.874, 0.416, 1.666], [3.75, 1.779, 5.808], [8.669, 11.544, 13.809], [4.356, 2.442, 3.474], [1.414, 12.369, 13.045], [11.149, 7.387, 0.031], [1.491, 6.133, 9.661], [4.906, 6.499, 11.664], [1.928, 5.625, 14.154], [5.364, 2.901, 12.625], [13.166, 12.2, 13.264], [6.468, 10.768, 12.831]], "Ge": [[9.831, 2.124, 7.203], [12.929, 10.604, 7.393], [11.437, 5.735, 1.788], [12.718, 8.185, 9.376], [12.325, 0.976, 5.545], [8.611, 7.366, 2.727], [12.486, 4.101, 9.373], [0.776, 11.059, 1.946], [6.794, 7.16, 5.954], [12.88, 2.409, 11.935], [9.795, 12.422, 6.662], [14.224, 7.671, 2.354], [1.638, 2.748, 5.052], [12.353, 0.663, 2.107], [4.177, 4.252, 10.95], [3.681, 13.165, 9.608], [13.086, 0.23, 14.054], [4.023, 12.447, 2.556]], "Se": [[2.983, 7.386, 12.713], [8.465, 13.142, 4.86], [0.509, 1.68, 13.167], [14.091, 5.319, 8.098], [10.365, 4.212, 8.27], [11.251, 0.046, 7.586], [4.741, 3.614, 8.728], [6.968, 9.31, 10.984], [10.647, 7.083, 9.856], [5.115, 13.585, 7.773], [0.266, 12.325, 7.344], [11.173, 1.141, 12.919], [4.54, 13.855, 11.694], [13.428, 8.052, 0.12], [8.258, 11.939, 8.407], [12.484, 4.743, 11.673], [7.983, 5.569, 11.671], [10.031, 8.902, 1.546], [4.589, 14.182, 1.031], [0.114, 7.65, 10.986], [13.11, 1.851, 9.653], [14.005, 2.371, 6.485], [8.797, 8.08, 4.993], [1.928, 10.349, 14.247], [4.844, 8.388, 5.355], [12.627, 6.523, 3.683], [1.724, 13.056, 2.782], [12.095, 10.536, 9.613], [12.878, 13.555, 4.0], [2.1, 6.813, 2.002], [8.132, 13.75, 12.923], [3.167, 10.858, 9.78], [7.102, 2.765, 1.264], [3.766, 4.339, 0.508], [4.303, 10.141, 1.982], [2.366, 4.998, 5.467], [9.253, 5.107, 2.442], [12.811, 11.454, 1.233], [8.959, 3.482, 12.102], [7.82, 11.633, 1.831], [11.229, 10.798, 5.752], [9.992, 0.274, 1.723], [0.458, 9.579, 3.74], [7.579, 1.614, 7.543], [13.586, 8.341, 7.149], [10.428, 2.261, 4.902], [6.385, 4.852, 5.555], [1.776, 4.162, 11.01], [7.29, 7.246, 8.325], [5.154, 12.649, 4.623], [1.121, 2.441, 2.717], [1.804, 0.32, 9.441], [6.373, 7.566, 2.033], [12.695, 4.007, 0.786]]}}, "run_times": ["melt and quench on a learned NEP in LAMMPS, and an anneal on PET-MAD-S 1.6, 6 runs (98 to 102 atoms): 1,129 to 1,376 s each on 4 vCPUs (AMD EPYC).", "r²SCAN+rVV10 relaxation in VASP, 6 runs (98 to 102 atoms): 308 to 1,547 s each on 16 vCPUs (AMD EPYC, Intel Xeon).", "r²SCAN response to a field in VASP, 4 runs (98 to 102 atoms): 961 to 1,937 s each on 16 vCPUs (AMD EPYC, Intel Xeon).", "r²SCAN+rVV10 force constants in VASP, 4 runs (98 to 102 atoms): 464 to 714 s each on 16 vCPUs (AMD EPYC, Intel Xeon).", "r²SCAN+rVV10 elastic constants in VASP, 6 runs (98 to 102 atoms): 746 to 1,053 s each on 16 vCPUs (AMD EPYC, Intel Xeon).", "HSE06 levels in VASP, 4 runs (98 to 102 atoms): 167 to 250 s each on 16 vCPUs (AMD EPYC, Intel Xeon).", "r²SCAN optical spectrum in VASP, 4 runs (98 to 102 atoms): 385 to 699 s each on 16 vCPUs (AMD EPYC, Intel Xeon)."]}